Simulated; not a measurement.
{"formula": "Ba2Pt5P", "space_group": "I4mm", "property": "Bader charges", "method": {"name": "r²SCAN, with Bader's analysis of the density", "program": "our DFT code", "known_error": "In our tests on over 100 crystals, our DFT code's and VASP's mean charges of an element differed by 0.01 e in the median, and by about 0.3 e at most, in perchlorates, where our DFT code's match a calculation with all the electrons."}, "notes": ["Sites are numbered by element in the order of the structure's list, and are given only where an element's atoms differ by 0.05 e or more.", "A Bader charge is not an oxidation state: in a salt it's usually smaller, and in an alloy it also counts how the atoms share the space.", "Our own script averages the atoms' charges, and gives any maximum of the density on a bond between two like atoms of a non-metal or metalloid to those atoms.", "Electrons between the atoms, as in an electride, count as an atom's unless the density has a maximum there.", "The values leave out spin–orbit coupling."], "values": {"mean_charges_e": {"Ba": 1.32, "Pt": -0.55, "P": 0.12}, "charges_of_unlike_sites_e": {"Pt1": -0.69, "Pt2": -0.52}, "mean_basin_volumes_Å3": {"Ba": 24.4, "Pt": 23.3, "P": 13.3}}, "structure": {"cell": {"a": 5.846, "c": 10.457}, "sites": [["Ba", "4b", 0, 0.5, 0], ["Pt", "2a", 0, 0, 0.0635], ["Pt", "8c", 0.2385, 0.2385, 0.2528], ["P", "2a", 0, 0, 0.8355]], "relaxed_in": "r²SCAN", "starting_structure": "a calculated one from the Alexandria database"}, "ground_state": {"method": "r²SCAN", "program": "our DFT code", "energy_above_hull_meV_per_atom": 35, "magnetic_order": "none"}, "run_times": {"this_property": ["Our DFT code, r²SCAN single point with Bader charges (8 atoms, 600 k-points): 42 s on 4 vCPUs (AMD EPYC)."]}}